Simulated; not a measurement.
{"formula": "Sr3Sb", "space_group": "Pnma", "property": "Mössbauer parameters", "of": {"nucleus": "121Sb"}, "method": {"name": "r²SCAN+rVV10", "program": "dft", "known_error": "In our tests its isomer shifts missed 16 measured ones by 0.5 mm/s on average, and its quadrupole couplings missed 83 measured ones of various elements, three of them Sb's, by 10% in the median."}, "notes": ["The parameters are for atoms at rest. Velocities are for the γ ray of 37.13 keV. The coupling is eQVzz, for the ground level's tabulated quadrupole moment Q of −543 mb (Stone, IAEA, INDC(NDS)-0833, 2021).", "The hyperfine field rests on the calculated magnetic order, leaves out its orbital and dipolar parts, and isn't given as a value. At Sb in Pd₂MnSb it was 15% too large (Phys. Rev. C 13, OSTI 7362589).", "The isomer shift is against InSb, from the density at the nucleus by a straight line that is fitted to the measured shifts of 16 sites. In our tests that line put InSb itself at +0.47 mm/s, and not at zero. How well it ranks similar crystals hasn't been tested.", "Spin–orbit coupling is left out, which can move the gradients at and beside Sb. In our tests it moved some heavy elements' by next to nothing, and Bi's in Bi₂Se₃ by over half.", "The gradients are those of the magnetic state, whose order, uneven filling of the orbitals or slight distortion can give a site a gradient or an asymmetry that the structure's symmetry forbids."], "caution": "The crystal's structure or ground state is in some doubt; see the notes after the results.", "structure": {"cell": {"a": 8.596, "b": 10.896, "c": 7.316}, "sites": [["Sr", "4c", 0.0332, 0.25, 0.141], ["Sr", "8d", 0.1738, 0.0593, 0.6595], ["Sb", "4c", 0.378, 0.25, 0.9296]], "relaxed_in": "r²SCAN+rVV10", "starting_structure": "a calculated one from the Alexandria database"}, "values": {"sites": {"Sb": {"isomer_shift_mm_per_s": 1.06, "quadrupole_coupling_mm_per_s": 3.53, "Vzz_1e21_V_per_m2": -8.06, "asymmetry": 0.03, "Vzz_axis": "at 32° to its shortest bond (to Sr)", "contact_hyperfine_field_T": null}}}, "ground_state": {"method": "r²SCAN+rVV10", "program": "dft", "energy_above_hull_meV_per_atom": 75, "magnetic_order": "ferromagnetic", "kind_of_order_is_decided_in_this_method": false}, "notes_on_the_results": {"notes": ["At Sb the calculation gives a contact hyperfine field of +16.9 T, counted as positive along the crystal's net spin moment.", "By Löwdin's projections, Sb's valence shell holds 1.48 s and 4.01 p electrons, of which the p orbital along the axis of Vzz holds 1.38 electrons, and the two across it 1.32 each on average. These counts move charge from anions to cations, so they compare only between sites with like neighbours, and to about 0.03 electron. In our tests an imbalance of under 0.2 electron followed the gradient poorly. In a few test crystals an s electron was worth about −19 mm/s of shift, and a p electron +1.", "The remaining notes are on the crystal's structure and ground state.", "DFT often gives a metal weak moments that the real one lacks, so this one's may not be real."]}, "run_times": {"this_property": ["r²SCAN+rVV10 single point with electric field gradients, 2 runs (16 atoms, spin-polarised): 1.9 min (144 k-points) and 3.2 min (300 k-points) on 16 vCPUs (Intel Xeon).", "r²SCAN+rVV10 single point (16 atoms, 144 k-points, spin-polarised): 58 s on 16 vCPUs (AMD EPYC).", "Together these used 98 vCPU-minutes."]}}